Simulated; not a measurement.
{"material": "La₃In on GaN(10-10)", "family": "contacts to nitride semiconductors", "design": {"semiconductor": "GaN", "face": "(10-10)", "contact": "La3In"}, "name": "La₃In on GaN(10-10)", "semiconductor": "GaN", "semiconductor_face": "(10-10)", "contact": "La3In", "contact_structure": "relaxed from COD 1538828", "contact_space_group": "Pm-3m", "spin": "none, so any magnetic order is left out", "terminating_element": null, "segregated_element": null, "method": "Periodic cells of alternating semiconductor and contact, each with two interfaces and its own orientation of the contact, which takes the strain. The learned potential PET-MAD chose each cell's endings and arrangement. Our DFT code then relaxed all but the semiconductor's middle in r²SCAN (PAW, 480 eV). A barrier joins r²SCAN's Fermi level to the bulk's HSE06 band edges through the electrostatic potential in that middle, with spin–orbit coupling in the valence edge. It and the interface energy are means of the cell's two interfaces. The interface energy is against the bulk semiconductor and the strained contact, whose strain energy is the learned potential's, at the chemical potentials given, which are in the middle of any range that is left free, and against the pure element for any added atoms. That with no reservoir has each cell at the potentials that favour it least, of those that the two crystals allow. A relaxation has settled once its forces are under 0.12 eV/Å and the next step promises under 0.03 eV, or once they are under 0.35 eV/Å and two steps have gained under 0.03 eV.", "check_against_measurements": {"summary": "This method failed its comparison with measurements on such contacts. Against published electron barriers of 13 contacts on GaN and AlN, it was 1.16 eV off (root mean square), though studies of n-type and p-type layers differ by more than that among themselves. Within one study, the difference between two contacts was 1.00 eV off, which is worse than the 0.42 eV of predicting none. AlGaN₂, BN, most compounds and interface energies are unchecked. That comparison came before the search was made to favour stoichiometric faces, and a rerun of most of its cases was still worse than predicting none. The calculated gaps of GaN and AlN are 3.15 and 5.61 eV, against a measured 3.43 (Liu et al., MRS Proceedings) and 6.02 (Physical Review B 82, 075208, 2010). So these values are this method's, and aren't known to be a real contact's.", "properties": {}}, "notes": ["every interface is clean and at 0 K; the search lets the outer 3 to 4 Å of each crystal mix, which for a reactive metal can take up most or all of the contact, as that may be only 11 Å thick", "the search is short and can miss the lowest arrangement, and the barriers have no image lowering or band bending", "the k-mesh is shifted to leave out the zone's centre, so states at a band's very edge aren't sampled; a negative barrier means that the Fermi level lies in the band, and its size is rough", "VASP supplied the band edges' small steps from the k-mesh to the true extrema, and the spin–orbit shift", "in choosing the cells, any more or less N than a stoichiometric face has was priced at whichever end of the semiconductor's range of chemical potentials favours it least"], "caution": "Some of these results are doubtful; see the notes after them.", "electron_barrier_eV": 0.58, "hole_barrier_eV": 2.58, "hse06_band_gap_eV": 3.15, "interface_energy_J_per_m2": -0.97, "interface_energy_with_no_reservoir_J_per_m2": -0.45, "values_are": "means over the cells", "cells_without_a_result": 0, "barrier_standard_error_eV": 0.27, "barrier_standard_error_is": "from the 0.27 eV by which such a contact's cells usually scatter", "chemical_potentials_against_the_elements_eV": {"Ga": -0.65, "N": -0.65, "La": -0.26, "In": -0.79}, "cells": [{"contact_face": "(100)", "contact_strains_percent": [2.4, -5.8], "area_angstrom2": 49.7, "formula": "Ga45In6La23N48", "electron_barrier_eV": 0.58, "hole_barrier_eV": 2.58, "interface_energy_J_per_m2": -0.97, "rough_electron_barriers_at_the_semiconductors_upper_and_lower_faces_from_the_field_in_its_middle_eV": [0.34, 0.81], "k_mesh": [6, 4, 1], "largest_force_eV_per_angstrom": 0.102, "relaxation_settled": true, "thickest_mixed_layer_angstrom": 3.0, "contact_atoms": 29, "contact_atoms_over_3.6_angstrom_from_the_semiconductors": 14, "structure_from_the_learned_potential": {"lattice_angstrom": [[0.0, 5.194, 0.0], [-9.565, 0.0, 0.0], [-1.526, 2.382, 40.821]], "species": ["In", "In", "La", "La", "La", "N", "La", "N", "N", "La", "La", "N", "Ga", "Ga", "Ga", "N", "Ga", "N", "N", "N", "N", "N", "Ga", "Ga", "Ga", "Ga", "N", "Ga", "N", "Ga", "N", "Ga", "N", "Ga", "N", "Ga", "N", "Ga", "N", "Ga", "N", "Ga", "N", "Ga", "N", "Ga", "N", "Ga", "N", "Ga", "N", "Ga", "N", "Ga", "N", "Ga", "N", "Ga", "N", "Ga", "N", "Ga", "N", "Ga", "N", "Ga", "N", "Ga", "N", "Ga", "N", "Ga", "N", "Ga", "Ga", "Ga", "N", "N", "N", "N", "N", "N", "Ga", "Ga", "Ga", "Ga", "Ga", "Ga", "N", "N", "N", "N", "N", "Ga", "N", "Ga", "Ga", "La", "La", "La", "N", "N", "La", "La", "Ga", "Ga", "La", "La", "In", "In", "La", "La", "La", "La", "La", "In", "La", "In", "La", "La", "La", "La"], "cartesian_positions_angstrom": [[-5.916, 0.151, -13.807], [-1.088, 0.146, -13.434], [-3.282, 2.703, -13.271], [-7.93, 2.742, -13.12], [-4.226, 5.253, -11.031], [-3.765, 2.716, -11.03], [-8.26, 0.122, -10.781], [-8.005, 2.844, -10.644], [-6.138, 0.217, -9.488], [-5.772, 2.702, -9.512], [-2.127, 2.404, -9.353], [-0.126, 0.829, -9.123], [-8.821, 2.495, -8.979], [-3.219, 5.202, -7.599], [-6.358, 5.178, -7.461], [-9.548, 3.296, -7.408], [-0.032, 5.254, -7.36], [-3.201, 3.198, -7.397], [-6.389, 3.228, -7.302], [-7.953, 0.646, -6.486], [-4.783, 0.618, -6.501], [-1.628, 0.644, -6.458], [-4.756, 2.569, -6.41], [-7.922, 2.596, -6.354], [-1.626, 2.593, -6.381], [-4.78, 0.001, -4.632], [-4.779, 3.232, -4.6], [-1.606, 0.017, -4.603], [-1.585, 3.252, -4.601], [-7.964, 0.014, -4.605], [-7.982, 3.252, -4.575], [-6.377, 2.599, -3.682], [-6.377, 0.642, -3.682], [-3.188, 2.599, -3.682], [-3.188, 0.642, -3.682], [0.0, 2.599, -3.682], [0.0, 0.642, -3.682], [-3.188, 0.002, -1.841], [-3.188, 3.239, -1.841], [0.0, 0.002, -1.841], [0.0, 3.239, -1.841], [-6.377, 0.002, -1.841], [-6.377, 3.239, -1.841], [-4.783, 2.599, -0.92], [-4.783, 0.642, -0.92], [-1.594, 2.599, -0.92], [-1.594, 0.642, -0.92], [-7.971, 2.599, -0.92], [-7.971, 0.642, -0.92], [-1.594, 0.002, 0.92], [-1.594, 3.239, 0.92], [-7.971, 0.002, 0.92], [-7.971, 3.239, 0.92], [-4.783, 0.002, 0.92], [-4.783, 3.239, 0.92], [-3.188, 2.599, 1.841], [-3.188, 0.642, 1.841], [0.0, 2.599, 1.841], [0.0, 0.642, 1.841], [-6.377, 2.599, 1.841], [-6.377, 0.642, 1.841], [0.0, 0.002, 3.682], [0.0, 3.239, 3.682], [-6.377, 0.002, 3.682], [-6.377, 3.239, 3.682], [-3.188, 0.002, 3.682], [-3.188, 3.239, 3.682], [-1.596, 2.6, 4.595], [-1.595, 0.644, 4.603], [-7.969, 2.599, 4.59], [-7.972, 0.644, 4.598], [-4.781, 2.604, 4.596], [-4.783, 0.648, 4.596], [-4.782, 5.198, 6.407], [-7.977, 5.188, 6.412], [-1.59, 5.191, 6.42], [-7.964, 3.235, 6.448], [-1.602, 3.237, 6.458], [-4.776, 3.246, 6.465], [-6.376, 0.65, 7.323], [-3.194, 0.654, 7.338], [-0.0, 0.628, 7.344], [0.005, 2.582, 7.346], [-6.375, 2.606, 7.367], [-3.187, 2.612, 7.385], [-3.21, 5.222, 9.127], [-6.362, 5.204, 9.107], [0.003, 5.154, 9.148], [-9.557, 3.207, 9.185], [-6.345, 3.229, 9.254], [-3.199, 3.242, 9.312], [-1.595, 0.627, 10.15], [-7.973, 0.574, 10.151], [-1.567, 2.618, 10.144], [-4.798, 0.556, 10.2], [-7.956, 2.622, 10.216], [-4.796, 2.495, 10.236], [-3.062, 4.712, 12.037], [-6.562, 4.667, 12.012], [-9.569, 1.017, 12.098], [-4.83, 3.1, 12.116], [-1.298, 3.063, 12.126], [-4.91, 2.411, 14.327], [-0.381, 3.273, 14.388], [-7.589, 0.768, 14.667], [-2.428, 0.463, 14.955], [-5.109, 0.058, 16.568], [-0.052, 0.138, 16.939], [-7.369, 2.62, 16.961], [-2.574, 2.599, 16.961], [-4.952, 2.603, 19.346], [-2.772, 4.953, 19.572], [-0.214, 2.565, 19.449], [-7.142, 5.107, 19.819], [-5.035, 5.162, 22.22], [-2.608, 2.517, 22.082], [-0.104, 5.154, 22.008], [-7.353, 2.536, 22.126], [-4.922, 2.516, 24.884], [-2.332, 5.13, 24.538], [-0.454, 2.531, 24.904], [-7.567, 5.119, 24.377]]}, "structure_relaxed_in_r2scan": {"lattice_angstrom": [[0.0, 5.194, 0.0], [-9.565, 0.0, 0.0], [-1.515, 2.198, 40.906]], "species": ["In", "In", "La", "La", "La", "N", "La", "N", "N", "La", "La", "N", "Ga", "Ga", "Ga", "N", "Ga", "N", "N", "N", "N", "N", "Ga", "Ga", "Ga", "Ga", "N", "Ga", "N", "Ga", "N", "Ga", "N", "Ga", "N", "Ga", "N", "Ga", "N", "Ga", "N", "Ga", "N", "Ga", "N", "Ga", "N", "Ga", "N", "Ga", "N", "Ga", "N", "Ga", "N", "Ga", "N", "Ga", "N", "Ga", "N", "Ga", "N", "Ga", "N", "Ga", "N", "Ga", "N", "Ga", "N", "Ga", "N", "Ga", "Ga", "Ga", "N", "N", "N", "N", "N", "N", "Ga", "Ga", "Ga", "Ga", "Ga", "Ga", "N", "N", "N", "N", "N", "Ga", "N", "Ga", "Ga", "La", "La", "La", "N", "N", "La", "La", "Ga", "Ga", "La", "La", "In", "In", "La", "La", "La", "La", "La", "In", "La", "In", "La", "La", "La", "La"], "cartesian_positions_angstrom": [[-6.006, 0.161, -13.789], [-1.149, 0.136, -13.568], [-3.41, 2.71, -13.287], [-8.199, 2.762, -13.079], [-4.222, 5.239, -11.053], [-3.812, 2.738, -11.006], [-8.279, 0.1, -10.783], [-8.059, 2.837, -10.608], [-6.174, 0.202, -9.462], [-5.808, 2.676, -9.524], [-2.122, 2.445, -9.417], [-0.147, 0.821, -9.106], [-8.834, 2.471, -8.945], [-3.221, 5.217, -7.607], [-6.359, 5.172, -7.474], [-9.546, 3.288, -7.375], [-0.037, 5.251, -7.355], [-3.189, 3.207, -7.399], [-6.385, 3.226, -7.284], [-7.956, 0.65, -6.473], [-4.788, 0.624, -6.49], [-1.63, 0.652, -6.44], [-4.749, 2.578, -6.42], [-7.923, 2.599, -6.356], [-1.626, 2.597, -6.389], [-4.78, 0.0, -4.643], [-4.777, 3.236, -4.591], [-1.609, 0.015, -4.611], [-1.586, 3.253, -4.59], [-7.963, 0.014, -4.613], [-7.979, 3.253, -4.566], [-6.377, 2.599, -3.682], [-6.377, 0.642, -3.682], [-3.188, 2.599, -3.682], [-3.188, 0.642, -3.682], [0.0, 2.599, -3.682], [0.0, 0.642, -3.682], [-3.188, 0.002, -1.841], [-3.188, 3.239, -1.841], [0.0, 0.002, -1.841], [0.0, 3.239, -1.841], [-6.377, 0.002, -1.841], [-6.377, 3.239, -1.841], [-4.783, 2.599, -0.92], [-4.783, 0.642, -0.92], [-1.594, 2.599, -0.92], [-1.594, 0.642, -0.92], [-7.971, 2.599, -0.92], [-7.971, 0.642, -0.92], [-1.594, 0.002, 0.92], [-1.594, 3.239, 0.92], [-7.971, 0.002, 0.92], [-7.971, 3.239, 0.92], [-4.783, 0.002, 0.92], [-4.783, 3.239, 0.92], [-3.188, 2.599, 1.841], [-3.188, 0.642, 1.841], [0.0, 2.599, 1.841], [0.0, 0.642, 1.841], [-6.377, 2.599, 1.841], [-6.377, 0.642, 1.841], [0.0, 0.002, 3.682], [0.0, 3.239, 3.682], [-6.377, 0.002, 3.682], [-6.377, 3.239, 3.682], [-3.188, 0.002, 3.682], [-3.188, 3.239, 3.682], [-1.598, 2.598, 4.601], [-1.596, 0.642, 4.598], [-7.969, 2.596, 4.595], [-7.971, 0.642, 4.594], [-4.78, 2.603, 4.604], [-4.781, 0.646, 4.594], [-4.782, 5.203, 6.418], [-7.975, 5.186, 6.418], [-1.591, 5.192, 6.425], [-7.961, 3.232, 6.44], [-1.606, 3.238, 6.45], [-4.77, 3.25, 6.458], [-6.378, 0.659, 7.317], [-3.191, 0.658, 7.339], [0.001, 0.634, 7.329], [0.005, 2.583, 7.35], [-6.371, 2.612, 7.377], [-3.187, 2.616, 7.402], [-3.208, 5.226, 9.146], [-6.365, 5.209, 9.116], [0.003, 5.148, 9.145], [-9.559, 3.206, 9.168], [-6.34, 3.237, 9.231], [-3.194, 3.246, 9.303], [-1.591, 0.623, 10.136], [-7.981, 0.582, 10.108], [-1.556, 2.613, 10.146], [-4.796, 0.562, 10.184], [-7.95, 2.625, 10.225], [-4.804, 2.501, 10.241], [-3.065, 4.673, 12.075], [-6.565, 4.67, 12.028], [-9.57, 0.986, 12.106], [-4.85, 3.106, 12.108], [-1.284, 3.065, 12.102], [-5.016, 2.315, 14.332], [-0.539, 3.181, 14.452], [-7.666, 0.638, 14.745], [-2.447, 0.447, 15.002], [-5.105, -0.058, 16.635], [-0.17, -0.02, 17.053], [-7.452, 2.485, 17.019], [-2.662, 2.449, 17.093], [-5.084, 2.488, 19.48], [-2.809, 4.876, 19.642], [-0.261, 2.42, 19.523], [-7.269, 4.885, 19.706], [-5.042, 5.03, 22.261], [-2.683, 2.396, 22.14], [-0.253, 5.036, 22.0], [-7.462, 2.392, 22.201], [-5.069, 2.342, 24.814], [-2.517, 4.94, 24.595], [-0.388, 2.364, 24.832], [-7.595, 4.941, 24.657]]}}], "notes_on_the_results": {"notes": ["in cell 1 one or more of the contact's atoms have at least four N neighbours, as in their nitride, which the mixed layer's thickness can miss; the barrier is that of this reacted interface", "in its cell the two crystals have mixed, so the interface isn't abrupt: the barrier there is that of the mixed layer found, and not of the contact's own crystal and face, and the interface energy includes the heat of that reaction, as far as this thin cell and short search let it go", "the search could add or remove atoms at the chemical potentials given, as if from a reservoir, and the interface energy includes what that gained; had the two crystals been their only source, with pure elements left over, the same cells would give −0.45 J/m², or less if those elements reacted in turn"]}, "run_times": ["structure search with the learned potential PET-MAD (122 atoms): 524 s on 16 vCPUs (AMD EPYC).", "r²SCAN relaxation in our DFT code (122 atoms): 307 s on 16 vCPUs (AMD EPYC).", "r²SCAN single point in our DFT code (122 atoms): 813 s on 16 vCPUs (AMD EPYC)."]}